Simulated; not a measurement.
{"formula": "Fe2P2O7", "space_group": "C2/m", "property": "altermagnetism and spin splitting", "method": {"name": "r²SCAN+U (U = 2.5 eV on Fe)", "program": "dft", "known_error": "Its classing of a given order agreed with a second analysis for all 137 antiferromagnets in our tests, so it is as sure as the calculated order and structure."}, "notes": ["These values belong to the calculated collinear order, which may well not be the real one, and another order would have others.", "In the calculated order, spins are parallel out to 3.22 Å, and opposed in 2/3 of the Fe–Fe pairs at 4.32 Å and in half at 5.71 Å. The real crystal's pattern can be another.", "The remaining notes are on the crystal's structure and ground state.", "In our tests on oxides, the gap in r²SCAN with a U missed measured ones by 0.5 eV on average, and was about as often too wide as too narrow.", "r²SCAN+U can choose the wrong magnetic order, or give one to a crystal that really has none."], "values": {"is_altermagnet": false, "largest_spin_moment_within_a_sphere_μB": 3.32}, "structure": {"cell": {"a": 8.571, "b": 7.539, "c": 7.37, "beta": 123.47}, "sites": [["Fe", "4g", 0, 0.2135, 0], ["P", "4i", 0.1592, 0, 0.7491], ["O", "2c", 0, 0, 0.5], ["O", "4i", 0.0601, 0, 0.8708], ["O", "8j", 0.2314, 0.3309, 0.2082]], "relaxed_in": "r²SCAN+U (U = 2.5 eV on Fe)", "starting_structure": "a calculated one from the Alexandria database"}, "ground_state": {"method": "r²SCAN+U", "program": "dft", "energy_above_hull_meV_per_atom": 84, "magnetic_order": "antiferromagnetic"}, "notes_on_the_results": {"notes": ["It isn't an altermagnet, since a translation takes one spin's atoms to the other's, which makes the two spins' bands the same at every k-point. None of the orders that were searched is one.", "The remaining notes are on the crystal's structure and ground state.", "The crystal lies 84 meV per atom above another structure of this formula, a measured one (COD 4000291) in space group P2_1/c."]}}